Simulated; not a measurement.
{"formula": "TiCoPtZn", "space_group": "F-43m", "property": "surface energy and work function", "of": {"face": "(1 0 0)", "termination": "half a plane of CoPt, with TiZn at 1.51 Å beneath it as cut"}, "method": {"name": "r²SCAN on a slab", "program": "dft", "known_error": "In our r²SCAN tests on four faces of Fe and Ni, work functions were 0.25 to 1.0 eV too low, and Fe's mean surface energy matched measurement; other magnets' are untested."}, "notes": ["The slab was started in the crystal's magnetic order, and no other was tried at the face.", "The surface stress is rough: in our test on one face of a metal, it went from 0.8 to 1.9 N/m with the mesh and the thickness.", "The moments are sizes, for each element's outermost atoms, however deep those lie. Each is within a sphere whose radius is about 0.4 of its atom's shortest bond, so a change in that bond at the face changes the value by that alone.", "The cut leaves half of one plane on each side, and a face that ends in a whole plane can have very different values.", "The cut breaks 22.0 Co–Pt (3.02 Å), 11.0 Co–Zn (2.61 Å), 11.0 Pt–Zn (2.61 Å), 11.0 Ti–Co (2.61 Å), 11.0 Ti–Pt (2.61 Å) and 11.0 Ti–Zn (3.02 Å) bonds per nm², for the two new faces together.", "The slab is bare and stoichiometric. A learned potential (PET-OMat) chose its cut and starting positions, from which r²SCAN relaxed it. A reconstruction may have been missed, and no other thickness was tried.", "The values leave out spin–orbit coupling.", "The remaining notes are on the crystal's structure and ground state.", "r²SCAN can give a metal moments that are too large, or that the real one lacks, and can choose the wrong order."], "caution": "The crystal's structure or ground state is in some doubt; see the notes after the results.", "structure": {"cell": {"a": 6.035}, "sites": [["Ti", "4a", 0, 0, 0], ["Co", "4c", 0.25, 0.25, 0.25], ["Pt", "4d", 0.75, 0.75, 0.75], ["Zn", "4b", 0.5, 0.5, 0.5]], "relaxed_in": "r²SCAN", "starting_structure": "a calculated one from the Alexandria database", "slab": {"atoms": 32, "thickness_A": 12.1, "surface_cell": {"a": 6.04, "b": 6.04, "gamma": 90.0}}}, "values": {"surface_energy_J_per_m2": 2.51, "work_function_eV": 4.28, "tensile_surface_stress_averaged_over_directions_N_per_m": 2.4, "outer_atoms_move_out_from_slab_middle_A": {"Co": -0.24, "Pt": -0.2}, "moment_within_spheres_of_topmost_atoms_μB": {"Co": 1.66}, "their_moment_within_spheres_in_the_crystal_μB": {"Co": 1.59}}, "ground_state": {"method": "r²SCAN", "program": "dft", "energy_above_hull_meV_per_atom": 0, "magnetic_order": "antiferromagnetic"}, "notes_on_the_results": {"notes": ["Another cut of this face gives 2.49 J/m², as the mean of its two sides.", "Another cut of this face gives 2.6 J/m².", "The remaining notes are on the crystal's structure and ground state.", "The crystal's relaxation moved far from the starting structure.", "The crystal's relaxation began in space group I-4m2 with 4 atoms in the primitive cell, and ended within 0.03 Å of the higher symmetry of space group F-43m."]}, "run_times": {"this_property": ["The learned potential PET-OMat, first guess at the structure, which DFT may not use (8 atoms): 16 s on 4 vCPUs (Intel Xeon).", "The learned potential PET-OMat, screening and relaxations of candidate slabs, 3 runs (at most 96 atoms): from 22 s (1 face) to 99 s (8 faces) on 16 vCPUs (AMD EPYC), summing to 3.0 min.", "r²SCAN relaxation in a fixed cell, 6 runs (spin-polarised, cell with vacuum): from 75 s (16 atoms, 81 k-points, 5 steps) to 3.8 min (24 atoms, 45 k-points, 5 steps) on 16 vCPUs (Intel Xeon), summing to 14 min.", "r²SCAN single point, 10 runs (spin-polarised): from 41 s (8 atoms, 1,859 k-points) to 5.3 min (24 atoms, 104 k-points, cell with vacuum) on 16 vCPUs (Intel Xeon), summing to 24 min.", "Together these used 11 vCPU-hours.", "These runs were for 6 cuts of its faces together."]}}